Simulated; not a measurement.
{"formula": "Ca(NH3)(H5BN)2", "space_group": "P2_1/c", "property": "orbital make-up of the electronic states", "method": {"name": "r²SCAN+rVV10, with Löwdin's projections of the states", "program": "our DFT code", "known_error": "In our tests on 61 crystals, our DFT code and VASP agreed within 0.05 eV on a centre and 1 point on a share nine times in ten, but another choice of orbitals often changes a share by 10 to 60% of itself, and typically moves a centre by 0.1 eV, or by 0.3 for an early metal's d and 0.7 for a metal's p."}, "notes": ["Our DFT code projects the states on free atoms' orbitals, made orthogonal by Löwdin's method, and our own script averages over energy, so counts and shares are approximate.", "A shell's centre is the mean energy of the middle 80% of its filled states, over all its element's atoms, and its marks are the means around their 10% and 90% points. Its count includes its share of the bonds, so a formally empty shell has one too.", "What a shell has below the lowest energy that is counted, as in the 2s bands of N, O and F, is left out, so its count can be short.", "Energies are from the valence-band top, and states are counted down to −12 eV. A shell may have gaps between its marks, so its centre is a mean and needn't be a level. Weight in a distant band can pull a mark far out, and the centre too.", "The shares of the highest filled and the lowest empty state are means over any states that are degenerate with them. Those within 0.3 eV can differ, since a flatter band nearby can outweigh that state.", "The empty d shell of Ca is projected on for the shares, and not for the counts.", "The d shell of Ca is wide enough to take in part of the neighbours' states, so its weight in the filled states can be too high.", "The remaining notes are on the crystal's structure and ground state.", "The gap in r²SCAN+rVV10 is typically 20 to 30% too narrow, by our tests."], "caution": "Some of these results are doubtful; see the notes after them.", "structure": {"cell": {"a": 10.09, "b": 7.017, "c": 9.876, "beta": 117.35}, "sites": [["Ca", "4e", 0.2076, 0.2217, 0.4002], ["B", "4e", 0.1057, 0.5871, 0.735], ["B", "4e", 0.3483, 0.0973, 0.7325], ["N", "4e", 0.0377, 0.7426, 0.6148], ["N", "4e", 0.2823, 0.5412, 0.5155], ["N", "4e", 0.4209, 0.1115, 0.6244], ["H", "4e", 0.0465, 0.0664, 0.1797], ["H", "4e", 0.0309, 0.7037, 0.5128], ["H", "4e", 0.0971, 0.6341, 0.1439], ["H", "4e", 0.0831, 0.6141, 0.8467], ["H", "4e", 0.2147, 0.152, 0.6669], ["H", "4e", 0.2664, 0.5622, 0.6091], ["H", "4e", 0.2433, 0.5626, 0.7893], ["H", "4e", 0.2312, 0.6523, 0.444], ["H", "4e", 0.3476, 0.5662, 0.2743], ["H", "4e", 0.3934, 0.5601, 0.5511], ["H", "4e", 0.4702, 0.5123, 0.1195], ["H", "4e", 0.4112, 0.2012, 0.846], ["H", "4e", 0.4981, 0.7125, 0.8432]], "relaxed_in": "r²SCAN+rVV10", "starting_structure": "a measured one from the Crystallography Open Database"}, "values": {"filled_shells": {"B 2p": {"electrons_per_atom": 2.4, "centre_eV": -2.73, "lower_mark_eV": -5.0, "upper_mark_eV": -1.1}, "N 2p": {"electrons_per_atom": 4.4, "centre_eV": -4.12, "lower_mark_eV": -6.9, "upper_mark_eV": -0.5}, "H 1s": {"electrons_per_atom": 0.7, "centre_eV": -4.24, "lower_mark_eV": -7.6, "upper_mark_eV": -0.9}}, "shares_within_0.3_eV_of_the_valence_band_top_percent": {"N 2p": 52, "H 1s": 27, "B 2p": 11, "Ca 3d": 5, "the rest": 5}, "shares_within_0.3_eV_of_the_conduction_band_bottom_percent": {"H 1s": 27, "Ca 3d": 17, "B 2p": 14, "N 2p": 2, "the rest": 40}, "shares_of_the_highest_filled_state_percent": {"N 2p": 51, "H 1s": 27, "B 2p": 13, "Ca 3d": 4, "the rest": 4}, "shares_of_the_lowest_empty_state_percent": {"H 1s": 26, "B 2p": 13, "Ca 3d": 13, "N 2p": 2, "the rest": 45}}, "ground_state": {"method": "r²SCAN+rVV10", "program": "our DFT code", "energy_above_hull_meV_per_atom": 22, "magnetic_order": "none"}, "notes_on_the_results": {"notes": ["The rest of the states lies in shells that aren't named, such as most elements' outer s, or in no orbital, as between the atoms. At the conduction-band bottom it is so large that the named shells are a poor description. Most metals' empty p shells aren't projected on, so their neighbours' counts and shares take in part of that weight.", "The remaining notes are on the crystal's structure and ground state.", "Its volume ends 9% smaller than in the measured structure from which it began. The calculation leaves out thermal and zero-point expansion."]}, "run_times": {"this_property": ["Our DFT code, r²SCAN+rVV10 single point with density of states, 2 runs (76 atoms, 36 k-points, 392-point k-mesh for the density of states): 1.7 min each on 16 vCPUs (AMD EPYC).", "Of these, the runs added for the analysis of the shells (methods run: r²SCAN+rVV10) used 27 vCPU-minutes.", "Of these, the runs added for the analysis of the band edges (methods run: r²SCAN+rVV10) used 27 vCPU-minutes.", "A calculation may also rest on runs that weren't added for it."]}}